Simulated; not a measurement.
{"formula": "HgU2I6", "space_group": "P-31m", "property": "band gap", "method": {"name": "HSE06, without phonons or spin–orbit coupling", "program": "dft", "known_error": "We have no test on such magnets, and in our tests on four magnetic dioxides of actinides HSE06 missed the measured gap by 0.3 eV on average."}, "notes": ["The least direct gap is taken within one spin.", "HSE06's band edges were sought on its k-mesh, at points where the ground state's bands lie at or near their edges, and where its own levels pointed to a narrower gap. So a place that symmetry doesn't fix is usually taken from those bands, and is only rough.", "Spin–orbit coupling, which is left out, splits a partly filled f shell, and may change this gap markedly.", "Coordinates of k are in the reciprocal axes of the conventional cell.", "The remaining notes are on the crystal's structure and ground state.", "A partly filled 5f shell has several states in r²SCAN, and a calculation can end in one that is up to 0.1 eV per atom above the lowest, with another gap and another ranking of the magnetic orders.", "The ground state's moments on uranium are the spins alone, without the orbital moments that spin–orbit coupling brings. The real moments on uranium, and their order, may be quite different, or they may vanish.", "r²SCAN puts the filled 5f levels of uranium too high and the empty ones too low, so the real gap may be much wider than r²SCAN's, as it was by 1.5 to 2 eV in our tests of three dioxides.", "r²SCAN+rVV10 can choose the wrong magnetic order, or give one to a crystal that really has none."], "caution": "Some of these results are doubtful; see the notes after them.", "structure": {"cell": {"a": 8.011, "c": 7.713}, "sites": [["Hg", "1a", 0, 0, 0], ["U", "2d", "1/3", "2/3", 0.5], ["I", "6k", 0.3804, 0, 0.2547]], "relaxed_in": "r²SCAN+rVV10", "starting_structure": "a calculated one from the Alexandria database"}, "values": {"band_gap_eV": 2.34, "gap_type": "between opposite spins", "valence_top_at": "A", "conduction_bottom_at": "near k = (0.33, 0.33, 0.1)", "least_direct_gap_eV": 2.44, "least_direct_gap_at": "near k = (0.33, 0.33, 0.1)", "band_gap_with_spin_orbit_eV": null}, "ground_state": {"method": "r²SCAN+rVV10", "program": "dft", "energy_above_hull_meV_per_atom": 139, "band_gap_eV": 1.15, "band_gap_with_spin_orbit_eV": 0.98, "magnetic_order": "ferromagnetic", "kind_of_order_is_decided_in_this_method": false}, "notes_on_the_results": {"notes": ["The valence top is in the minority spin, and the conduction bottom in the other.", "HSE06's state is the lower of two that were found with the d or f orbitals filled differently, by 161 meV per atom.", "HSE06 with spin–orbit coupling isn't set up here for magnets. The change that the coupling makes in r²SCAN+rVV10 would leave a gap of 2.17 eV, but what it does to this partly filled shell there needn't hold in HSE06.", "The remaining notes are on the crystal's structure and ground state.", "The crystal's relaxation moved far from the starting structure.", "The crystal's strongest bonds, judged by their lengths, formed layers before its relaxation, and now form a three-dimensional network.", "The magnetic order is undecided, since the states that were compared may fill their orbitals differently."]}, "run_times": {"this_property": ["HSE06 single point with band energies (9 atoms, 3×3×3 k-mesh, bands at 5 k-points, spin-polarised): 4.3 min on 16 vCPUs (AMD EPYC).", "HSE06 single point with band energies (9 atoms, 3×3×3 k-mesh, bands at 5 k-points, spin-polarised): 2.3 min on 32 vCPUs (Intel Xeon).", "PBEsol+U single point, 6 runs (9 atoms, 2×2×2 k-mesh, spin-polarised): 14 s to 5.5 min each on 4 vCPUs (Intel Xeon), summing to 20 min.", "PBEsol+U search for the lowest filling of the orbitals (9 atoms, 2×2×2 k-mesh, spin-polarised, light settings): 5.7 min on 4 vCPUs (Intel Xeon).", "Together these used 4.1 vCPU-hours."]}}